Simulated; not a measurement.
{"formula": "WP2O7", "space_group": "Pa-3", "property": "infrared spectrum", "method": {"name": "r²SCAN+U (U = 3 eV on W), from the harmonic vibrations at Γ and the Born charges, with those charges from Berry phases, and with the electronic permittivity in HSE06", "program": "dft", "known_error": "In our tests of r²SCAN on 200 measured infrared and Raman lines of 41 crystals, half of the frequencies were within 1.6% and nine in ten within 7%, soft ones worst, but no intensity was compared with a measurement; none of those tests was on a magnet."}, "notes": ["In our tests HSE06's electronic permittivity was 5% below the measured one in MnO, and 7 to 25% below PBEsol+U's in four oxides.", "By symmetry, the optical modes are 4Ag + 4Eg + 12Tg, seen in Raman spectra alone; 17Tu, seen in infrared spectra alone; and 6Au + 6Eu, seen in neither.", "Only a few kinds of bond are examined in naming a mode's motion, so it may also stretch others.", "The magnetic order has less symmetry than the atoms, and the modes are averaged over its domains, so any splitting that it causes is left out.", "The lines are at their harmonic, transverse frequencies, and a negative one is imaginary. Stability away from Γ wasn't calculated. Intensities are areas, averaged over directions and for a mole of the formula as it's written. A relative one has the largest as 100, and is null where symmetry forbids the line. Only the main shares of the kinetic energy are given.", "The values leave out spin–orbit coupling.", "The remaining notes are on the crystal's structure and ground state.", "A real form can lie above another if it is made at high pressure or temperature. DFT can also misrank two forms, as r²SCAN puts rutile above anatase, and hcp Co above bcc.", "The gap in r²SCAN+U may be too narrow, but a U on Mo or W can also open a gap in a crystal that is really a metal.", "The magnetic orders were compared without spin–orbit coupling, which is strong on W, and can change which is lowest.", "r²SCAN+U can choose the wrong magnetic order, or give one to a crystal that really has none."], "caution": "Some of these results are doubtful; see the notes after them.", "structure": {"cell": {"a": 8.292}, "sites": [["W", "4a", 0, 0, 0], ["P", "8c", 0.39, 0.39, 0.39], ["O", "4b", 0.5, 0.5, 0.5], ["O", "24d", 0.0547, 0.7183, 0.4094]], "relaxed_in": "r²SCAN+U (U = 3 eV on W)", "starting_structure": "a calculated one from the Materials Project"}, "values": {"infrared_active_lines": 17, "strongest_line_cm-1": null, "as_calculated_for_the_unstable_structure": {"strongest_line_cm-1": 1118, "its_intensity_km_per_mol": 7523, "total_intensity_km_per_mol": 12839, "highest_polar_longitudinal_frequency_cm-1": 1295, "lines": [{"frequency_cm-1": -140, "symmetry": "Tg", "relative_intensity": null, "raman_active": true, "kinetic_energy": "O 97%", "motion": "turns P₂O₇ groups"}, {"frequency_cm-1": -45, "symmetry": "Eu", "relative_intensity": null, "raman_active": false, "kinetic_energy": "O 73%, W 23%", "motion": "bends P₂O₇ groups"}, {"frequency_cm-1": 15, "symmetry": "Tu", "relative_intensity": 0, "raman_active": false, "kinetic_energy": "O 83%", "motion": "bends P₂O₇ groups"}, {"frequency_cm-1": 31, "symmetry": "Tu", "relative_intensity": 0, "raman_active": false, "kinetic_energy": "O 84%", "motion": "bends P₂O₇ groups"}, {"frequency_cm-1": 57, "symmetry": "Au", "relative_intensity": null, "raman_active": false, "kinetic_energy": "O 48%, W 46%"}, {"frequency_cm-1": 98, "symmetry": "Eg", "relative_intensity": null, "raman_active": true, "kinetic_energy": "O 91%", "motion": "turns P₂O₇ groups"}, {"frequency_cm-1": 107, "symmetry": "Tu", "relative_intensity": 0, "raman_active": false, "kinetic_energy": "O 49%, W 43%"}, {"frequency_cm-1": 129, "symmetry": "Eu", "relative_intensity": null, "raman_active": false, "kinetic_energy": "W 45%, O 44%"}, {"frequency_cm-1": 137, "symmetry": "Au", "relative_intensity": null, "raman_active": false, "kinetic_energy": "O 72%, P 27%", "motion": "shifts P₂O₇ groups"}, {"frequency_cm-1": 154, "symmetry": "Tu", "relative_intensity": 0, "raman_active": false, "kinetic_energy": "O 55%, W 32%"}, {"frequency_cm-1": 170, "symmetry": "Tg", "relative_intensity": null, "raman_active": true, "kinetic_energy": "O 93%", "motion": "turns P₂O₇ groups"}, {"frequency_cm-1": 175, "symmetry": "Tu", "relative_intensity": 0, "raman_active": false, "kinetic_energy": "O 60%, W 23%, P 17%"}, {"frequency_cm-1": 197, "symmetry": "Tg", "relative_intensity": null, "raman_active": true, "kinetic_energy": "O 95%", "motion": "turns P₂O₇ groups"}, {"frequency_cm-1": 202, "symmetry": "Ag", "relative_intensity": null, "raman_active": true, "kinetic_energy": "O 98%", "motion": "turns P₂O₇ groups"}, {"frequency_cm-1": 218, "symmetry": "Tu", "relative_intensity": 0, "raman_active": false, "kinetic_energy": "W 53%, O 46%"}, {"frequency_cm-1": 265, "symmetry": "Eu", "relative_intensity": null, "raman_active": false, "kinetic_energy": "O 63%, W 27%", "motion": "shifts P₂O₇ groups"}, {"frequency_cm-1": 265, "symmetry": "Au", "relative_intensity": null, "raman_active": false, "kinetic_energy": "O 51%, W 49%"}, {"frequency_cm-1": 267, "symmetry": "Tg", "relative_intensity": null, "raman_active": true, "kinetic_energy": "O 97%", "motion": "bends P₂O₇ groups"}, {"frequency_cm-1": 273, "symmetry": "Tu", "relative_intensity": 10, "raman_active": false, "kinetic_energy": "O 60%, W 33%"}, {"frequency_cm-1": 280, "symmetry": "Tu", "relative_intensity": 8, "raman_active": false, "kinetic_energy": "O 65%, W 23%", "motion": "shifts P₂O₇ groups"}, {"frequency_cm-1": 289, "symmetry": "Eg", "relative_intensity": null, "raman_active": true, "kinetic_energy": "O 98%", "motion": "bends P₂O₇ groups"}, {"frequency_cm-1": 289, "symmetry": "Tg", "relative_intensity": null, "raman_active": true, "kinetic_energy": "O 91%", "motion": "bends P₂O₇ groups"}, {"frequency_cm-1": 290, "symmetry": "Ag", "relative_intensity": null, "raman_active": true, "kinetic_energy": "O 92%", "motion": "bends P₂O₇ groups"}, {"frequency_cm-1": 334, "symmetry": "Tg", "relative_intensity": null, "raman_active": true, "kinetic_energy": "O 87%", "motion": "bends P₂O₇ groups"}, {"frequency_cm-1": 375, "symmetry": "Tu", "relative_intensity": 0, "raman_active": false, "kinetic_energy": "O 99%", "motion": "bends P₂O₇ groups"}, {"frequency_cm-1": 383, "symmetry": "Tu", "relative_intensity": 0, "raman_active": false, "kinetic_energy": "O 99%", "motion": "bends P₂O₇ groups"}, {"frequency_cm-1": 383, "symmetry": "Eu", "relative_intensity": null, "raman_active": false, "kinetic_energy": "O 99%", "motion": "bends P₂O₇ groups"}, {"frequency_cm-1": 491, "symmetry": "Au", "relative_intensity": null, "raman_active": false, "kinetic_energy": "P 50%, O 46%", "motion": "bends P₂O₇ groups"}, {"frequency_cm-1": 499, "symmetry": "Tu", "relative_intensity": 9, "raman_active": false, "kinetic_energy": "P 48%, O 47%", "motion": "bends P₂O₇ groups"}, {"frequency_cm-1": 505, "symmetry": "Eg", "relative_intensity": null, "raman_active": true, "kinetic_energy": "O 60%, P 40%", "motion": "bends P₂O₇ groups"}, {"frequency_cm-1": 543, "symmetry": "Tg", "relative_intensity": null, "raman_active": true, "kinetic_energy": "O 54%, P 46%", "motion": "bends P₂O₇ groups"}, {"frequency_cm-1": 561, "symmetry": "Tg", "relative_intensity": null, "raman_active": true, "kinetic_energy": "O 53%, P 47%", "motion": "bends P₂O₇ groups"}, {"frequency_cm-1": 563, "symmetry": "Tu", "relative_intensity": 0, "raman_active": false, "kinetic_energy": "O 56%, P 39%", "motion": "bends P₂O₇ groups"}, {"frequency_cm-1": 573, "symmetry": "Eu", "relative_intensity": null, "raman_active": false, "kinetic_energy": "O 59%, P 36%", "motion": "bends P₂O₇ groups"}, {"frequency_cm-1": 586, "symmetry": "Tu", "relative_intensity": 0, "raman_active": false, "kinetic_energy": "O 60%, P 34%", "motion": "bends P₂O₇ groups"}, {"frequency_cm-1": 698, "symmetry": "Ag", "relative_intensity": null, "raman_active": true, "kinetic_energy": "P 80%, O 20%", "motion": "stretches P–O symmetrically"}, {"frequency_cm-1": 708, "symmetry": "Tg", "relative_intensity": null, "raman_active": true, "kinetic_energy": "P 78%, O 22%", "motion": "stretches P–O symmetrically"}, {"frequency_cm-1": 926, "symmetry": "Tg", "relative_intensity": null, "raman_active": true, "kinetic_energy": "O 56%, P 44%", "motion": "stretches P–O antisymmetrically"}, {"frequency_cm-1": 941, "symmetry": "Eg", "relative_intensity": null, "raman_active": true, "kinetic_energy": "O 52%, P 48%", "motion": "stretches P–O antisymmetrically"}, {"frequency_cm-1": 1010, "symmetry": "Tu", "relative_intensity": 26, "raman_active": false, "kinetic_energy": "O 84%, P 16%", "motion": "stretches P–O"}, {"frequency_cm-1": 1018, "symmetry": "Au", "relative_intensity": null, "raman_active": false, "kinetic_energy": "O 84%, P 16%", "motion": "stretches P–O"}, {"frequency_cm-1": 1118, "symmetry": "Tu", "relative_intensity": 100, "raman_active": false, "kinetic_energy": "O 62%, P 38%", "motion": "stretches P–O antisymmetrically"}, {"frequency_cm-1": 1120, "symmetry": "Eu", "relative_intensity": null, "raman_active": false, "kinetic_energy": "O 61%, P 39%", "motion": "stretches P–O antisymmetrically"}, {"frequency_cm-1": 1139, "symmetry": "Tu", "relative_intensity": 16, "raman_active": false, "kinetic_energy": "O 63%, P 37%", "motion": "stretches P–O antisymmetrically"}, {"frequency_cm-1": 1155, "symmetry": "Tg", "relative_intensity": null, "raman_active": true, "kinetic_energy": "O 87%", "motion": "stretches P–O symmetrically"}, {"frequency_cm-1": 1165, "symmetry": "Au", "relative_intensity": null, "raman_active": false, "kinetic_energy": "O 99%", "motion": "stretches P–O"}, {"frequency_cm-1": 1167, "symmetry": "Tu", "relative_intensity": 0, "raman_active": false, "kinetic_energy": "O 98%", "motion": "stretches P–O"}, {"frequency_cm-1": 1207, "symmetry": "Ag", "relative_intensity": null, "raman_active": true, "kinetic_energy": "O 90%", "motion": "stretches P–O symmetrically"}, {"frequency_cm-1": 1307, "symmetry": "Tg", "relative_intensity": null, "raman_active": true, "kinetic_energy": "O 68%, P 32%", "motion": "stretches P–O antisymmetrically"}]}}, "ground_state": {"method": "r²SCAN+U", "program": "dft", "energy_above_hull_meV_per_atom": 38, "magnetic_order": "antiferromagnetic"}, "notes_on_the_results": {"notes": ["No line or strength counts as a value, since the structure is unstable.", "The Born charges, as means over directions and each element's atoms, are 5.30 for W, 4.60 for P and −2.07 for O. A line's dipole needn't follow from the mean Born charges, since their principal values run from −4.20 to −0.91 for O. A flat surface's strongest phonon polariton, at which the permittivity is −1, lies at 1251 cm⁻¹.", "An imaginary frequency means that in r²SCAN+U the crystal would distort along that vibration. Moving the atoms along the vibration at 140i cm⁻¹ would lower the space group to R-3 or P2_1/c, or further, depending on how its components are combined.", "The polar mode at 15 cm⁻¹ is so soft that a small error in the forces would move it far.", "The remaining notes are on the crystal's structure and ground state.", "The crystal lies 38 meV per atom above another structure of this formula, one from the Materials Project in space group P2_1."]}, "run_times": {"this_property": ["r²SCAN+U finite-difference Γ-point phonons with their ground state (40 atoms, 32 k-points, spin-polarised): 2.2 h on 16 vCPUs (AMD EPYC).", "r²SCAN+U single point with Berry-phase polarisation, 31 runs (40 atoms, 4×4×4 k-mesh, spin-polarised): 3.2 to 10 min each on 16 vCPUs (AMD EPYC), summing to 2.8 h.", "HSE06 single point (40 atoms, 3×3×3 k-mesh, spin-polarised): 19 min on 16 vCPUs (AMD EPYC).", "HSE06 DFPT permittivity and Born charges with their ground state (40 atoms, 3×3×3 k-mesh, spin-polarised): 7.3 h on 32 vCPUs (AMD EPYC).", "Together these used 318 vCPU-hours."]}}